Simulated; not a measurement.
{"formula": "Ti4AuC2Sb", "space_group": "P-6m2", "property": "Mössbauer parameters", "of": {"nucleus": "121Sb"}, "method": {"name": "r²SCAN", "program": "dft", "known_error": "In our tests its isomer shifts missed 16 measured ones by 0.5 mm/s on average, and its quadrupole couplings missed 83 measured ones of various elements, three of them Sb's, by 10% in the median."}, "notes": ["The parameters are for atoms at rest. Velocities are for the γ ray of 37.13 keV. The coupling is eQVzz, for the ground level's tabulated quadrupole moment Q of −543 mb (Stone, IAEA, INDC(NDS)-0833, 2021).", "The isomer shift is against InSb, from the density at the nucleus by a straight line that is fitted to the measured shifts of 16 sites. In our tests that line put InSb itself at +0.47 mm/s, and not at zero. How well it ranks similar crystals hasn't been tested.", "Spin–orbit coupling is left out, which can move the gradients at and beside Au and Sb. In our tests it moved some heavy elements' by next to nothing, and Bi's in Bi₂Se₃ by over half."], "values": {"sites": {"Sb": {"isomer_shift_mm_per_s": -0.16, "quadrupole_coupling_mm_per_s": 12.37, "Vzz_1e21_V_per_m2": -28.2, "asymmetry": 0, "Vzz_axis": "along c"}}}, "structure": {"cell": {"a": 3.147, "c": 13.401}, "sites": [["Ti", "2g", 0, 0, 0.3326], ["Ti", "2h", "1/3", "2/3", 0.1642], ["Au", "1a", 0, 0, 0], ["C", "2i", "2/3", "1/3", 0.2484], ["Sb", "1d", "1/3", "2/3", 0.5]], "relaxed_in": "r²SCAN", "starting_structure": "a calculated one from the Open Quantum Materials Database"}, "ground_state": {"method": "r²SCAN", "program": "dft", "energy_above_hull_meV_per_atom": 43, "magnetic_order": "none"}, "notes_on_the_results": {"notes": ["By Löwdin's projections, Sb's valence shell holds 1.63 s and 3.57 p electrons, of which the p orbital along the axis of Vzz holds 1.40 electrons, and the two across it 1.09 each on average. These counts move charge from anions to cations, so they compare only between sites with like neighbours, and to about 0.03 electron. In our tests such counts followed large changes of a gradient, but not always those of about 10%. In a few test crystals an s electron was worth about −19 mm/s of shift, and a p electron +1."]}, "run_times": {"this_property": ["r²SCAN single point with electric field gradients (8 atoms, 4,056 k-points): 13 s on 16 vCPUs (AMD EPYC).", "r²SCAN single point with electric field gradients (8 atoms, 2,000 k-points): 47 s on 4 vCPUs (Intel Xeon).", "r²SCAN single point (8 atoms, 1,024 k-points): 37 s on 4 vCPUs (Intel Xeon).", "Together these used 9.1 vCPU-minutes."]}}